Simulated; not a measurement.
{"property": "migration barrier, by several methods", "host": "SnO2", "host_structure": "rutile", "defect": "interstitial C", "charge": 4, "unpaired_electrons": 0, "definition": "The highest point of the lowest path that was found on which the guest can travel without end in at least one direction, counted from the defect's lowest form (a form is a relaxed local minimum), at a fixed charge and spin. As for diffusion in equilibrium, the path needn't pass through that form, though a guest that starts there has to get out of it first. The guest may take a host atom's site while that atom stays beside it (within 3.3 Å for the lowest form, unless the path has a lower one, and about 4.7 Å on the way, or 0.3 Å more in the larger cell). It leaves out the energy to form the defect, and any trapping at others. That path is r²SCAN's, for travel along [0 0 1]. A rough first look in r²SCAN tried the charges +4, +2, 0 and −2. This one was taken as the lowest of those over part of the gap. It needn't be the stable one at a given Fermi level.", "in_every_method": "The structures are r²SCAN's, in fixed supercells on the host's r²SCAN lattice, and the other methods' values are at those. A method shares the doubts of those that it builds on. There is no zero-point, thermal or spin–orbit term, and the two functionals have no added dispersion term. The values are for supercells with no spin polarisation, and a state with opposite moments on two parts of the defect can be lower. A charged cell has a uniform background, and no correction, which would nearly cancel in a barrier.", "check_against_measurements": "The only measured barriers of interstitials in oxides were of H, Li and He in TiO₂, SnO₂ and In₂O₃. The methods agreed far better with each other than with those. The search can miss a lower form or path, which no later method would mend, and a measured barrier can include trapping or be along a harder direction.", "methods": [{"method": "r²SCAN", "program": "dft", "how": "Plane-wave PAW DFT, on the host's r²SCAN lattice, with the supercell fixed and all atoms free. Forms were relaxed from many starts and joined by climbing-image elastic bands, in r²SCAN at 420 eV, in 72 sites with one mean-value k-point. The search then went on from its low forms and hops in 270 sites with one mean-value k-point. In all it took 87 relaxations and 68 bands in r²SCAN. r²SCAN's barrier is from single points on the deciding structures, at 520 eV with 2×2×2 k-points. Those runs were made earlier, and aren't among the times below.", "known_error": "It missed 5 measured barriers in oxides by 0.42 eV on average (at worst 1.16 too low).", "barrier_eV": 1.0}, {"method": "HSE06", "program": "dft", "how": "r²SCAN's value, plus the change from r²SCAN to HSE06 in self-consistent single points, in 72 sites at 520 eV with one mean-value k-point.", "known_error": "It missed 5 measured barriers in oxides by 0.44 eV on average (at worst 1.17 too low).", "barrier_eV": 0.99}, {"method": "RPA+ on r²SCAN's orbitals", "program": "dft", "how": "r²SCAN's value, plus the change from r²SCAN to exact exchange with random-phase correlation and a local short-range correction, evaluated once on r²SCAN's orbitals. That is for the whole cell of 72 sites at 500 eV, without the cores' correlation, at the one k-point (½, ½, 0).", "known_error": "It missed 5 measured barriers in oxides by 0.47 eV on average (at worst 1.16 too low). Another k-point moved its change by up to 0.24 eV in a test with a small gap, and by 0.03 or less in four others.", "barrier_eV": 0.99, "each_run_with_its_scf": ["14.9 minutes on 32 vCPUs, with 20 GiB", "15.1 minutes on 32 vCPUs, with 20 GiB"]}, {"method": "RPA+ on HSE06's orbitals", "program": "dft", "how": "HSE06's value, plus the change from HSE06 to exact exchange with random-phase correlation and a local short-range correction, evaluated once on HSE06's orbitals. That is for the whole cell of 72 sites at 500 eV, without the cores' correlation, at the one k-point (½, ½, 0).", "known_error": "It missed 5 measured barriers in oxides by 0.47 eV on average (at worst 1.16 too low). Other k-points moved its change by up to 0.05 eV in five hops in Si and Ge.", "barrier_eV": 0.99, "each_run_with_its_scf": ["19.7 minutes on 32 vCPUs, with 28 GiB", "19.0 minutes on 32 vCPUs, with 28 GiB"]}, {"method": "CCSD(T) embedded in RPA+", "program": "dft", "how": "The value in RPA+ on HSE06's orbitals, plus the change when coupled cluster with singles, doubles and perturbative triples replaces it for a region around the defect, in the same cell and at the same k-point. It keeps about 8 to 11 virtual natural orbitals for each occupied one, with an MP2 correction for more. The rest of the crystal stays in RPA+.", "known_error": "It missed 5 measured barriers in oxides by 0.46 eV on average (at worst 1.13 too low). A larger region or more virtual orbitals moved it by up to 0.03 eV in five simple closed-shell hops.", "why_null": "It wasn't run, since a region of whole shells, with all the nearest neighbours of the atoms that change, would have over about 48 occupied orbitals, the limit that was set for these machines' memory.", "barrier_eV": null}], "structures": {"about": "r²SCAN's places in the smaller cell, in Å, of the atoms near the change, at the minimum and then at the saddle, where like atoms are paired by nearness. The saddle needn't lie beside the minimum, so the arrows needn't show a single hop, and an atom's periodic image may be nearer to the guest than the place that is shown.", "unit_cell_ang": [[4.76, 0.0, 0.0], [0.0, 4.76, 0.0], [0.0, 0.0, 3.2]], "supercell_ang": [[9.52, 0.0, 0.0], [0.0, 9.52, 0.0], [4.76, 4.76, 9.601]], "atoms": ["C 0.00 0.00 0.00 → -0.60 -0.22 0.17", "O -2.20 -1.52 0.00 → -1.73 -0.92 0.00", "Sn 3.08 0.16 0.00 → 1.90 0.22 -0.07", "O 0.12 -0.60 -1.14 → 0.34 -0.77 -1.34", "O 0.12 -0.60 1.14 → 0.15 -0.73 1.14", "O -0.22 1.28 0.00 → -0.45 1.09 0.02", "O 2.58 -1.69 0.00 → 2.81 -1.47 0.01", "O 2.28 1.06 -1.59 → 2.10 1.20 -1.72", "O 2.28 1.06 1.59 → 2.08 1.12 1.66", "Sn -3.40 0.08 0.00 → -3.67 0.18 0.00", "O 4.53 1.57 0.00 → 4.22 1.37 -0.01", "Sn -1.19 -2.37 -1.57 → -1.03 -2.39 -1.67", "Sn -1.19 -2.37 1.58 → -1.12 -2.47 1.68", "O 4.83 -0.70 -1.46 → 5.15 -0.93 -1.57", "O 4.83 -0.70 1.46 → 5.17 -0.94 1.57", "O -0.21 -3.23 0.00 → -0.30 -3.26 0.01", "O -2.57 0.97 1.60 → -2.70 1.09 1.58", "O -2.57 0.97 -1.60 → -2.72 1.10 -1.58", "O -2.53 -3.86 1.62 → -2.65 -3.73 1.60", "O -2.53 -3.86 -1.62 → -2.59 -3.69 -1.57", "Sn 3.62 2.67 -1.70 → 3.66 2.57 -1.65", "Sn 3.62 2.67 1.70 → 3.65 2.55 1.64", "O -2.10 -1.36 3.11 → -1.95 -1.34 3.14", "O -2.10 -1.36 -3.11 → -1.95 -1.32 -3.14", "Sn 3.66 -2.50 -1.62 → 3.67 -2.40 -1.61", "Sn 3.66 -2.50 1.62 → 3.67 -2.40 1.62", "Sn -1.15 2.46 1.67 → -1.22 2.51 1.68", "Sn -1.15 2.46 -1.67 → -1.22 2.50 -1.68", "O -4.88 -3.28 0.00 → -4.98 -3.33 0.00", "Sn 1.36 0.17 -3.19 → 1.21 0.12 -3.22", "O 2.72 3.39 0.00 → 2.74 3.40 0.00"]}, "run_times": ["r²SCAN single point, in the DFT code, 2 runs (73 atoms): 9 to 10 s each on 16 vCPUs (AMD EPYC, Intel Xeon).", "HSE06 single point, in the DFT code, 2 runs (73 atoms): 35 to 38 s each on 16 vCPUs (AMD EPYC, Intel Xeon).", "RPA+ single point on r²SCAN's orbitals, in the DFT code, 2 runs (73 atoms): 897 to 907 s each on 32 vCPUs (AMD EPYC).", "RPA+ single point on HSE06's orbitals, in the DFT code, 2 runs (73 atoms): 1,141 to 1,182 s each on 32 vCPUs (AMD EPYC)."]}